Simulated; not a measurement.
{"formula": "Na2PuSe3", "space_group": "C2/m", "property": "electric field gradients and quadrupole couplings", "method": {"name": "r²SCAN+rVV10", "program": "dft", "known_error": "In our tests on 74 crystals, none a known magnet or with a U, 83 quadrupole couplings lay typically 10% from the measured ones, but small ones can be far off, and in four salts with nearly degenerate d orbitals Fe's Mössbauer splittings were mostly 1.6 to 3 times too large."}, "notes": ["The gradients are for atoms at rest. Vzz is the tensor's principal value of largest size. A coupling is the size of eQVzz/h, for the isotope's tabulated quadrupole moment Q (Stone, IAEA, INDC(NDS)-0833, 2021). A site's number counts its element's sites in the structure's order.", "Spin–orbit coupling is left out, which can move the gradients at and beside Pu. In our tests it moved some heavy elements' by next to nothing, and Bi's in Bi₂Se₃ by over half.", "The gradients are those of the magnetic state, whose order, uneven filling of the orbitals or slight distortion can give a site a gradient or an asymmetry that the structure's symmetry forbids. Where it makes a site's atoms differ, the largest is given. An NQR line leaves out the hyperfine field of that order, which would split it.", "The remaining notes are on the crystal's structure and ground state.", "A partly filled 5f shell has several states in r²SCAN, and a calculation can end in one that is up to 0.1 eV per atom above the lowest, with another gap and another ranking of the magnetic orders.", "r²SCAN puts the filled 5f levels of plutonium too high and the empty ones too low, so the real gap may be much wider than r²SCAN's.", "With spin–orbit coupling a gap in r²SCAN+rVV10 is usually too narrow, so it needn't be nearer the real one than the gap without.", "r²SCAN+rVV10 can choose the wrong magnetic order, or give one to a crystal that really has none."], "caution": "Some of these results are doubtful; see the notes after them.", "values": {"sites": {"Na1": {"Vzz_1e21_V_per_m2": -0.77, "asymmetry": 0.18, "Vzz_axis": "towards a neighbouring Se", "isotope": "23Na", "quadrupole_coupling_size_MHz": 1.94, "highest_NQR_line_MHz": 0.975}, "Na2": {"Vzz_1e21_V_per_m2": 0.28, "asymmetry": 0.17, "Vzz_axis": "at 68° to its shortest bond (to Se)", "isotope": "23Na", "quadrupole_coupling_size_MHz": 0.711, "highest_NQR_line_MHz": 0.357}, "Na3": {"Vzz_1e21_V_per_m2": 0.35, "asymmetry": 0.52, "Vzz_axis": "towards a neighbouring Se", "isotope": "23Na", "quadrupole_coupling_size_MHz": 0.871, "highest_NQR_line_MHz": 0.455}, "Pu": {"Vzz_1e21_V_per_m2": null}, "Se1": {"Vzz_1e21_V_per_m2": -3.35, "asymmetry": 0.89}, "Se2": {"Vzz_1e21_V_per_m2": -2.02, "asymmetry": 0.3}}}, "structure": {"cell": {"a": 7.183, "b": 12.602, "c": 7.195, "beta": 109.87}, "sites": [["Na", "2a", 0, 0, 0], ["Na", "2d", 0, 0.5, 0.5], ["Na", "4g", 0, 0.3403, 0], ["Pu", "4h", 0, 0.167, 0.5], ["Se", "4i", 0.226, 0, 0.7333], ["Se", "8j", 0.2461, 0.1767, 0.2671]], "relaxed_in": "r²SCAN+rVV10", "starting_structure": "a calculated one from the Alexandria database"}, "ground_state": {"method": "r²SCAN+rVV10", "program": "dft", "energy_above_hull_meV_per_atom": 0, "magnetic_order": "antiferromagnetic", "kind_of_order_is_decided_in_this_method": false}, "notes_on_the_results": {"notes": ["In 10²¹ V/m², Vzz comes out as −11.8 (asymmetry 0.66) at Pu. That isn't given as a value, since the f shell may be partly filled, and this calculation can't be relied on for which of its orbitals are filled.", "Where the asymmetry is near 1, Vzz's sign and axis say little.", "The remaining notes are on the crystal's structure and ground state.", "The ground state's moments on plutonium are the spins alone, without the orbital moments that spin–orbit coupling brings. The real moments on plutonium, and their order, may be quite different, or they may vanish.", "The magnetic order is undecided, since the lowest states are too close to rank with confidence.", "The gap depends on the order: in r²SCAN+rVV10 and on the same k-points, another state, with a net moment of 4.0 μB per formula unit, has a gap that is 0.08 eV narrower.", "The ground state's band edges weren't searched for again with spin–orbit coupling, so its gap with that may be too wide."]}, "run_times": {"this_property": ["r²SCAN+rVV10 single point with electric field gradients (24 atoms, 80 k-points, spin-polarised): 4.0 min on 16 vCPUs (AMD EPYC)."]}}